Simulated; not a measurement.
{"formula": "Sr6SnO8", "space_group": "Fm-3m", "property": "Raman spectrum", "method": {"name": "harmonic modes at Γ, from force constants, Born charges and Raman tensors by perturbation theory in r²SCAN, with Placzek's formula for a powder's areas at 532 nm and 300 K, off resonance", "program": "The DFT code, with our own scripts for the modes, their symmetries and their areas", "known_error": "In our tests on 40 insulators, half of 110 measured Raman lines were met within 1.4%, and nine in ten within 7%; the line of largest area was the one that is measured strongest in 8 of 10 crystals (whose spectra we took from memory), and no efficiency was set against a measured one."}, "notes": ["Strongest means of largest area. Widths aren't calculated, and a narrow line may stand taller.", "Only a few kinds of bond are examined in naming a mode's motion, so it may also stretch others.", "The values leave out spin–orbit coupling.", "The remaining notes are on the crystal's structure and ground state.", "The gap in r²SCAN is typically 20 to 30% too narrow, by our tests."], "caution": "Some of these results are doubtful; see the notes after them.", "structure": {"cell": {"a": 10.135}, "sites": [["Sr", "24d", 0, 0.25, 0.25], ["Sn", "4a", 0, 0, 0], ["O", "8c", 0.25, 0.25, 0.25], ["O", "24e", 0.2105, 0, 0]], "relaxed_in": "r²SCAN", "starting_structure": "a calculated one, made by putting other elements into a structure from the Materials Project or the Crystallography Open Database and relaxing it with the learned potential PET-OMat"}, "values": {"lines_allowed_by_symmetry": 4, "strongest_line_cm-1": 505, "strongest_line_percent_of_area": 67, "strongest_line_efficiency_1e-9_per_cm_per_sr": 39, "total_efficiency_1e-9_per_cm_per_sr": 58, "lines": [{"frequency_cm-1": 327, "symmetry": "T2g", "area_percent_of_strongest": 36, "kinetic_energy_and_motion": "O 100%"}, {"frequency_cm-1": 335, "symmetry": "Eg", "area_percent_of_strongest": 13, "kinetic_energy_and_motion": "O 100%; stretches Sn–O antisymmetrically"}, {"frequency_cm-1": 459, "symmetry": "T2g", "area_percent_of_strongest": "<1", "kinetic_energy_and_motion": "O 100%; bends SnO₆ groups"}, {"frequency_cm-1": 505, "symmetry": "A1g", "area_percent_of_strongest": 100, "kinetic_energy_and_motion": "O 100%; stretches Sn–O symmetrically"}], "optical_modes_by_where_symmetry_allows_them": {"Raman": "A1g + Eg + 2T2g", "infrared": "6T1u", "neither Raman nor infrared": "A2u + Eu + T1g + 3T2u"}, "mean_electronic_permittivity": 3.35}, "ground_state": {"method": "r²SCAN", "program": "dft", "energy_above_hull_meV_per_atom": 31, "magnetic_order": "none"}, "notes_on_the_results": {"notes": ["In the vibration at 505 cm⁻¹, with the largest move of an atom taken as 0.1 Å, the first-order changes of length include +0.10 Å for Sn–O (2.13 Å long) and −0.02 to 0.00 Å for Sr–O (2.53 to 2.57 Å long, and changing most at 2.57).", "For the three strongest lines, the sites with at least 15% of the kinetic energy are: O2 (100%) in the A1g line at 505 cm⁻¹; O1 (71%) and O2 (29%) in the T2g line at 327 cm⁻¹; O2 (100%) in the Eg line at 335 cm⁻¹. An element's sites are numbered in the structure's order.", "With a least direct gap of only 3.02 eV in r²SCAN, the Raman strengths are rough, and in our test a gap of 1.2 eV gave ZnO the wrong strongest line. They grow fast as a gap narrows, so any error in the gap shows in them, and a laser of 2.33 eV that is near the real gap, or above it, gives other strengths, by resonance.", "A separate calculation of its harmonic spectrum, by frozen waves, found no imaginary mode at its own wavevectors."]}, "run_times": {"this_property": ["r²SCAN DFPT Γ-point phonons, permittivity and Born charges with their ground state (15 atoms, 4×4×4 k-mesh, further k-points of its own for the field's response): 35 s on 16 vCPUs (AMD EPYC).", "r²SCAN DFPT Raman tensors and χ⁽²⁾ with their ground state (15 atoms, 3×3×3 k-mesh, further k-points of its own for the field's response): 34 s on 16 vCPUs (AMD EPYC).", "Together these used 18 vCPU-minutes."]}}